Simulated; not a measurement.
{"formula": "Sc3B4", "space_group": "Immm", "property": "magnetic moments under pressure", "method": {"name": "r²SCAN, from cells of slightly less and more volume with the shape and atoms relaxed, at 0 K", "program": "dft", "known_error": "In our tests of r²SCAN on three strongly magnetic metals, the net moment's fall with pressure was within 12% of the measured one in two of them, but three times too small in YFe₂, and in 29 crystals whose d ln m/d ln V was 1 or more, another meta-GGA found no magnetic order in half, and typically differed by a factor of two in the rest."}, "notes": ["The remaining notes are on the crystal's structure and ground state.", "r²SCAN can give a metal moments that are too large, or that the real one lacks, and can choose the wrong order."], "caution": "Some of these results are doubtful; see the notes after them.", "structure": {"cell": {"a": 3.168, "b": 3.538, "c": 14.931}, "sites": [["Sc", "2a", 0, 0, 0], ["Sc", "4j", 0.5, 0, 0.1793], ["B", "4i", 0, 0, 0.4391], ["B", "4j", 0.5, 0, 0.3792]], "relaxed_in": "r²SCAN", "starting_structure": "a calculated one from the Alexandria database"}, "values": {"log_moment_slope_with_log_volume": 0.46, "hydrostatic_bulk_modulus_GPa": 137}, "ground_state": {"method": "r²SCAN", "program": "dft", "energy_above_hull_meV_per_atom": 67, "magnetic_order": "ferromagnetic"}, "notes_on_the_results": {"notes": ["With 2% less and more volume (steps of 0.02 in ln V), and the shape and atoms relaxed, in the same magnetic order, the pressure changes by +2.87 and −2.60 GPa, which is a bulk modulus of 137 GPa. Each 1% of volume changes a by 0.22%, b by 0.28% and c by 0.49%.", "The integral of the spin density's size, which is 0.17 μB per atom, changes by −1.21% when squeezed and by +0.65% when stretched, so d ln m/d ln V is 0.46. The net moment changes by −0.008 and +0.003 μB per formula unit.", "Its elastic constants didn't settle whether the structure is mechanically stable, and these results are for it with its symmetry kept."]}, "run_times": {"this_property": ["r²SCAN relaxation in a fixed cell, 8 runs (7 atoms, 1,024 k-points, spin-polarised): from 11 s (2 steps) to 22 s (3 steps) on 16 vCPUs (AMD EPYC), summing to 2.1 min."]}}